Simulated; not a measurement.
{"series": "Te in place of Sb at the dislocations of GaSb", "what_changes": "the dislocation", "about": "These values are gathered from the members' own records, and the series may have further members that aren't given here. A pair of members is compared in the methods that have both. The methods disagree on it if two put it in opposite orders, each by more than any stated margin, and it's otherwise too close to tell if one is within that margin. Signs are counted likewise. A percentage is null where the mean size is within the margin. Agreement between methods doesn't show that they're right.", "quantities": [{"quantity": "the binding energy at the best place found, with the Fermi level at mid-gap unless a note says otherwise, in eV (positive for attraction)", "methods_and_checks": ["Plane-wave PAW DFT, on periodic arrays of dislocations 1 to 4 nm apart. r²SCAN relaxed the structures, and the other methods are single points. This kind of calculation missed its small check against measurements. In Si, r²SCAN binds neutral O 44% and neutral B 90% more strongly than measured, and neutral Au 53% more weakly, though measurements average over sites. A weaker check of sites, mostly against images of nitride alloys, passed with 9 of 10: in eight cases in GaN, AlN and diamond (four from one experiment) r²SCAN puts the solute on the observed side of the core, as its size alone would, and in GaN it picks the dislocation that gathers more Al, but not the one that gathers more Mg. Binding energies in other hosts, and the charge levels, are unchecked."], "members": [{"member": "90° Shockley partial (Ga core; double period)", "note": "Its charge is +1 at the core and +1 in the perfect crystal. Its record lists doubts."}, {"member": "90° Shockley partial (Sb core; double period)", "note": "Its charge is −1 at the core and +1 in the perfect crystal. In r²SCAN the clean cell would itself take up charge at that Fermi level, so the neutral line isn't the true reference there. Its record lists other doubts.", "r²SCAN": 0.68, "HSE06": 0.64, "dielectric-dependent r²SCAN hybrid": 0.72}, {"member": "30° Shockley partial (Ga core)", "note": "Its charge is +1 at the core and +1 in the perfect crystal. Its record lists doubts.", "r²SCAN": 0.3, "HSE06": 0.3, "dielectric-dependent r²SCAN hybrid": 0.31}, {"member": "30° Shockley partial (Sb core)", "note": "Its charge is −1 at the core and +1 in the perfect crystal. Its record lists doubts.", "r²SCAN": 0.42, "HSE06": 0.37, "dielectric-dependent r²SCAN hybrid": 0.45}]}]}